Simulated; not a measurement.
{"formula": "BiTiAsO5", "space_group": "P-1", "property": "effective masses", "method": {"name": "r²SCAN+rVV10 without spin–orbit coupling or phonons, as the bare bands' conductivity masses, averaged over each edge's carriers at 300 K", "program": "The DFT code and BoltzTraP2 26.3.1", "known_error": "In our tests against HSE06 with spin–orbit coupling, r²SCAN's mean masses were 8% off for the electrons of 12 semiconductors and 13% off for the holes of nine, which were mostly too light."}, "notes": ["A carrier's mass is the harmonic mean over directions.", "The distance to the next band is the least at one k-point, among the states within 0.1 eV of the edge.", "Spin–orbit coupling on its heavy atoms can change the masses markedly.", "Coordinates of k are in the reciprocal axes of the conventional cell.", "The remaining notes are on the crystal's structure and ground state.", "Without spin–orbit coupling, a wide gap in r²SCAN+rVV10 of an oxide of Bi is typically within about 10% of the measured edge of absorption."], "caution": "The crystal's structure or ground state is in some doubt; see the notes after the results.", "values": {"electron_mass_mₑ": 1.5, "electron_masses_by_direction_mₑ": {"at 19° from [101]": 0.91, "at 6° from [10−1]": 2.1, "at 5° from the normal to the ac plane": 2.5}, "electron_mass_within_layers_mₑ": 1.4, "electron_density_of_states_mass_mₑ": 2.5, "effective_density_of_conduction_states_at_300_K_per_cm3": 9.9e+19, "conduction_bottom_at": "near k = (0.42, 0.39, 0.62)", "distance_to_the_next_conduction_band_eV": 0.13, "hole_mass_mₑ": 2.0, "hole_masses_by_direction_mₑ": {"at 19° from the normal to the ab plane": 1.0, "at 13° from [111]": 2.9, "at 19° from the normal to the bc plane": 5.8}, "hole_mass_within_layers_mₑ": 3.4, "hole_density_of_states_mass_mₑ": 3.4, "effective_density_of_valence_states_at_300_K_per_cm3": 1.6e+20, "valence_top_at": "near k = (0.1, 0.43, −0.03)", "distance_to_the_next_valence_band_eV": 0.64}, "structure": {"cell": {"a": 5.085, "b": 6.708, "c": 7.444, "alpha": 69.3, "beta": 77.16, "gamma": 70.77}, "sites": [["Bi", "2i", 0.0667, 0.1798, 0.2544], ["Ti", "2i", 0.348, 0.1609, 0.6421], ["As", "2i", 0.3179, 0.6083, 0.1881], ["O", "2i", 0.0458, 0.8285, 0.2552], ["O", "2i", 0.2241, 0.3817, 0.3764], ["O", "2i", 0.2727, 0.949, 0.5059], ["O", "2i", 0.3967, 0.3892, 0.7142], ["O", "2i", 0.4817, 0.9325, 0.8399]], "relaxed_in": "r²SCAN+rVV10", "starting_structure": "a calculated one from the Open Quantum Materials Database"}, "ground_state": {"method": "r²SCAN+rVV10", "program": "dft", "energy_above_hull_meV_per_atom": 73, "magnetic_order": "none"}, "notes_on_the_results": {"notes": ["The remaining notes are on the crystal's structure and ground state.", "Started from a learned potential's guess instead, DFT relaxes the crystal into another form, with space group P-1 and 13.48 Å³ per atom, which is 25 meV per atom lower, and which the energy above the hull doesn't count."]}, "run_times": {"this_property": ["r²SCAN+rVV10 single point with band energies, 5 runs (16 atoms, 48 k-points): from 11 s (bands at 122 k-points) to 17 s (bands at 320 k-points) on 16 vCPUs (AMD EPYC), summing to 72 s.", "r²SCAN+rVV10 single point with band energies (16 atoms, 48 k-points, bands at 2 k-points): 13 s on 4 vCPUs (AMD EPYC).", "BoltzTraP2, band interpolation and Boltzmann transport (16 atoms, 4 bands, 626 irreducible k-points): 8 s on 4 vCPUs (AMD EPYC).", "Together these used 21 vCPU-minutes."]}}